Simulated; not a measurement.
{"formula": "K3Na2LiTeO6", "space_group": "Cc", "property": "spontaneous polarisation and its reversal", "method": {"name": "r²SCAN, by the Berry phase along a path from a relaxed non-polar structure, at 0 K", "program": "The DFT code, with our own scripts for that structure, the path, the branch and the barrier", "known_error": "In our tests on 22 ferroelectric phases, the polarisation at 0 K was typically 28% from the one measured at finite temperature and usually too high, by half or more in all five with barriers under 5 meV per atom. At worst it was 6.6 times the measured one in SrBi₂Ta₂O₉ and 3.5 times in Sn₂P₂S₆, or 1.9 and 2.3 times other published values, which we took up only after seeing those misses. No measurement tests the barrier or the field."}, "notes": ["The polarisation is the change from the reference, a non-polar structure halfway to the reversed crystal, on the one branch that the Berry phase follows over 7 points of a path from there to the crystal, which are interpolated and not relaxed. It is the charge that this route carries, and one that moves other atoms, or turns whole molecules, can give another size or the opposite sign.", "The components add as vectors along the cell's oblique axes, and so aren't projections.", "The reference was relaxed with its symmetry held, and is given with its own axes, origin and order of sites.", "The reference is the top of the path. Another route could be easier.", "The ideal field comes from the path's steepest slope of the energy against the polarisation, with the whole crystal turning over at once. Real crystals switch at far lower fields, by moving the walls between domains, if they don't break down first.", "Of six far references that were found, DFT was given only the two that a learned potential, PET-OMat, chose after relaxing each itself. No value here is the potential's.", "References were sought only in the crystal's primitive cell. An antipolar order that needs a larger cell wasn't tried, and could lie far lower, even below the crystal.", "The values leave out spin–orbit coupling.", "The remaining notes are on the crystal's structure and ground state.", "The gap in r²SCAN is typically 20 to 30% too narrow, by our tests."], "caution": "Some of these results are doubtful; see the notes after them.", "values": {"spontaneous_polarisation_μC_per_cm2": 12.1, "switching_barrier_upper_bound_meV_per_atom": 1.9, "polar_well_depth_upper_bound_meV_per_atom": 1.9, "ideal_switching_field_upper_bound_MV_per_cm": 4.4, "its_components_along_the_axes_μC_per_cm2": {"a": 5.3, "c": -10.5}, "quanta_between_branches_μC_per_cm2": {"a": 39.9, "c": 29.2}, "shifts_along_the_polarisation_Å": {"K1": 0.92, "K2": 0.0, "K3": 0.59, "Na1": -0.01, "Na2": 0.01, "Li": -0.03, "Te": -0.01, "O1": -0.01, "O2": 0.11, "O3": -0.08, "O4": 0.01, "O5": -0.02, "O6": 0.0}, "reference_band_gap_eV": 3.13, "reference_energy_above_the_crystal_meV_per_atom": 1.9, "reference_structure": {"space_group": "C2/c", "cell": {"a": 9.304, "b": 11.864, "c": 6.79, "beta": 94.09}, "sites": [["K", "4e", 0, 0.5379, 0.25], ["K", "8f", 0.1688, 0.0304, 0.649], ["Na", "8f", 0.0979, 0.2708, 0.4022], ["Li", "4e", 0, 0.7712, 0.25], ["Te", "4c", 0.25, 0.25, 0], ["O", "8f", 0.0776, 0.1534, 0.98], ["O", "8f", 0.1331, 0.3705, 0.0978], ["O", "8f", 0.1956, 0.2976, 0.7266]]}}, "structure": {"cell": {"a": 9.238, "b": 11.909, "c": 6.761, "beta": 93.7}, "sites": [["K", "4a", 0, 0.0167, 0], ["K", "4a", 0.1476, 0.4598, 0.5343], ["K", "4a", 0.3294, 0.0485, 0.3464], ["Na", "4a", 0.0476, 0.2709, 0.8826], ["Na", "4a", 0.2443, 0.2854, 0.1854], ["Li", "4a", 0.1368, 0.2196, 0.5323], ["Te", "4a", 0.3892, 0.2426, 0.781], ["O", "4a", 0.0025, 0.3799, 0.1805], ["O", "4a", 0.0637, 0.1627, 0.2823], ["O", "4a", 0.2136, 0.1473, 0.7699], ["O", "4a", 0.2771, 0.3673, 0.878], ["O", "4a", 0.3323, 0.2874, 0.507], ["O", "4a", 0.4469, 0.1996, 0.0552]], "relaxed_in": "r²SCAN", "starting_structure": "a measured one from the Crystallography Open Database"}, "ground_state": {"method": "r²SCAN", "program": "dft", "energy_above_hull_meV_per_atom": 0, "magnetic_order": "none"}, "notes_on_the_results": {"notes": ["The shifts of the crystal's sites run from the reference to the crystal, and are measured from the mean of the O atoms. The largest shift in any direction is 1.09 Å, of K.", "The path has a gap at every point that was calculated.", "Another reference, in space group C2/c, lies 3.6 meV per atom above the crystal. Its unrelaxed path's barrier is 6.8 meV per atom. By that route the polarisation would be 19.1 μC/cm² along [0.21 0 1], since other atoms end in other places, and so more or less charge is carried across the crystal.", "Another reference, in space group C2/c, lies 67.8 meV per atom above the crystal. Its unrelaxed path's barrier is 67.8 meV per atom. By that route the polarisation would be 15.4 μC/cm² along [−1 0 0.38], since other atoms end in other places, and so more or less charge is carried across the crystal.", "The search went on to far references, which take a large shear, or a shift of over 1.2 Å for some atom or 0.56 Å as a root mean square. Their paths' values are printed only for comparison, since a real crystal may well not switch by so long a route.", "A far one, in space group C2/c, lies 326 meV per atom above the crystal. Its unrelaxed path's barrier is 326 meV per atom, and it carries 85.0 μC/cm².", "A far one, in space group C2/c, lies 107 meV per atom above the crystal. Its unrelaxed path's barrier is 663 meV per atom, and it carries 63.7 μC/cm²."]}, "run_times": {"this_property": ["r²SCAN relaxation, 7 runs (26 atoms): from 13 s (30 k-points, 2 steps) to 30 s (24 k-points, 7 steps) on 16 vCPUs (Intel Xeon), summing to 2.3 min.", "r²SCAN single point, 5 runs (26 atoms): from 15 s to 31 s (both of those: 96 k-points) on 16 vCPUs (Intel Xeon), summing to 1.8 min.", "r²SCAN single point with band energies, 7 runs (26 atoms): from 16 s (60 k-points, bands at 25 k-points) to 38 s (60 k-points, bands at 89 k-points) on 16 vCPUs (Intel Xeon), summing to 2.8 min.", "r²SCAN single point with band energies, 4 runs (26 atoms): from 13 s (24 k-points, bands at 5 k-points) to 29 s (30 k-points, bands at 10 k-points) on 4 vCPUs (Intel Xeon), summing to 84 s.", "r²SCAN single point with Berry-phase polarisation, 40 runs (26 atoms): from 10 s (4×4×4 k-mesh) to 31 s (80 k-points) on 16 vCPUs, summing to 13 min.", "The learned potential PET-OMat, screening of polarisation-switching paths (26 atoms, 6 paths): 56 s on 4 vCPUs (AMD EPYC).", "Together these used 5.3 vCPU-hours."]}}